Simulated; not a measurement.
{"formula": "Ge", "space_group": "Fd-3m", "property": "the elastic constants, and the bulk, shear and Young's moduli", "method": {"name": "small strains, starting from the crystal as relaxed in BLYP", "program": "our DFT code", "run_in": "BLYP", "as_run": ["Our DFT code strained the relaxed crystal, in BLYP."], "in_general": "The cell is strained slightly along each independent direction, its atoms are relaxed, and the elastic constants are read from the stresses, in the ground state's own method and magnetic order. The moduli are Hill's means for a dense polycrystal at 0 K. They say how a perfect crystal gives at first, and nothing of when it yields or breaks. Our DFT code, VASP or ABINIT gives the forces and stresses, and our own scripts fit the constants to them. Outside our DFT code they also relax the atoms, and they correct VASP's stress for its cutoff."}, "notes": ["Our DFT code strained the relaxed crystal, in BLYP."], "structure": {"origin_choice": 2, "cell": {"a": 5.884}, "sites": [["Ge", "8a", 0.125, 0.125, 0.125]], "relaxed_in": "BLYP", "starting_structure": "a measured one from the Crystallography Open Database"}, "values": {"bulk_modulus_in_GPa": 47, "shear_modulus_in_GPa": 40, "Young's_modulus_in_GPa": 94}, "notes_on_the_results": {"notes": ["Elastic constants in GPa (atoms relaxed under strains of about 2%): C₁₁ = 87.8, C₁₂ = 26.4, C₄₄ = 48.3.", "A polycrystal, by Hill's mean: bulk modulus 46.9 GPa, shear modulus 40.3 GPa, Young's modulus 93.9 GPa, Poisson's ratio 0.17."]}, "run_times": {"this_calculation": ["Our DFT code, BLYP relaxation in a fixed cell for the elastic constants, 2 runs (2 atoms, 20×20×20 k-mesh, 3 steps): 9 to 25 s each on 16 vCPUs (Intel Xeon)."]}}